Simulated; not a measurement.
{"title": "Solution and diffusion of S in amorphous TiN", "host": "amorphous TiN", "guest": "S", "method": "Plane-wave PAW DFT in VASP 6.6.1, as means over periodic cells of 100 to 120 atoms that learned potentials quenched. The learned potential PET-MAD-S 1.6 mapped the guest's sites and hops. r²SCAN chose among them, and relaxed the lowest site and the highest saddle. PBEsol and RPBE are single points on those structures, scaled to their own volumes of the host, and may themselves prefer others. The searches, relaxations and vibrations used 400 eV, the k-point (¼, ¼, ¼), Gaussian smearing of 0.15 eV and, for most elements, cheaper PAW files. The final single points used 500 eV, a shifted 2×2×2 mesh and smearing of 0.1 eV, extrapolated to none, with the files N_GW_new, S_h, Ti_sv. Atoms were moved without spin. r²SCAN's final run was repeated from starting moments for the glass alone, and for another structure if that or a rough test of its own gained over 0.01 eV. The lower counts, and the other methods have no spin. r²SCAN favours moments, so a few μB in a cell needn't mean that the real glass is magnetic. The potential's own forces on the glass alone were subtracted from it, and we added weak springs against the glass's rearrangements, which it puts too low. Sites and tops were ranked by DFT's single points, less the potential's estimate of their further relaxation, and it also chose the steps of DFT's relaxations. The highest saddle was converged on DFT's forces, has a negative curvature along its mode, and was relaxed to both sides. The energies of the other sites and tops are r²SCAN's single points at structures that the potential relaxed, and so are too high, and can lie over the converged saddle. The chain's neighbours and jumps are all the potential's, and its sample of places is spread evenly over the potential's ranking.", "lab_check": "This sort of case hasn't been checked against measurements. For H in metallic glasses, the same calculation mostly gave barriers that were too high, by 30 to 80%, and too low a D.", "known_errors": "Six cells with H, O or F were repeated in r²SCAN in four ways: on a 3×3×3 mesh, at 600 eV with more exact PAW files, relaxed on the final settings, and in a second program (our DFT code). The activation energy of diffusion moved by at most 0.08 eV or 6%, and the solution energy by at most 0.03 eV or 14% for H, and 0.11 eV or 3% for O and F. The search can err by more. A harder map, from another seed, changed neither energy in three cells with H. In six with O or F it left the solution energy alone, and changed the activation energy by −7 to +3%, or once by −13% through a fall of the glass's own. In three with Cl it moved the solution energy by −0.9 to +0.2 eV (up to 70%), and the activation energy by −8 to +39%. Relaxing four more sites in DFT gave a lower total energy in 2 of 12 cells with O or F, by 8 and 24% of the activation energy, perhaps through falls of the glass's own. No other guest had these tests. They came before a further search, with the guest in each host atom's place, which a cell names if it had it. Between the cells of one glass, the activation energy of diffusion has a standard deviation of about 15%. The solution energy's is 0.06 eV for H in alloys and 0.2 eV in nitrides and carbides (of a typical 0.4 eV), 0.2 to 0.3 eV for N, O and F (about 10%), 0.3 to 0.4 eV for B, C and Cl (35 to 50%), and 0.2, 0.45 and 0.7 eV for He, S and Ar (about 20%). Br's is 0.7 eV, as large as its typical value. A smaller difference between two hosts may be chance.", "the_host": {"cells": "2 periodic cells with no surface, chosen from four or five for a low energy and no strong Bragg peak, though so small a cell can be partly ordered or demixed. Learned potentials quenched them from the melt (PET-MAD-S 1.6 at about 700 and 2000 K/ps), with springs to keep hot anions from pairing. The learned PET-MAD-S 1.6 annealed each briefly and kept whichever of 340 or more local disturbances, swaps of unlike atoms among them, lowered it, and r²SCAN relaxed it to about zero stress, in our DFT code, which also gave its density and modulus. Such a glass can still settle further, and a deposited film can be more porous, less pure or crystalline.", "atoms_in_a_cell": {"N": 60, "Ti": 60}, "density_g_cm3": 4.77, "rough_bulk_modulus_GPa": 200.0}, "definitions": "The guest is one added, neutral atom in a cell of fixed size. No atom is taken out, so a slow reaction with the film could end lower. Its solution energy is that of the lowest site found, over the glass and one atom's share of triplet S₂ gas, in the same method. The activation energy of permeation is that of the highest saddle on the lowest chain of hops found that repeats without end, in whichever direction is easiest, from the same zero, and can be negative. That of diffusion is the difference of the two. Both are for a dilute guest that has found the lowest site, with no pores, surfaces or other guests, and none of the three includes vibrations. A chain restores the glass once in each period, so any easier way that leaves it changed, as by trading places with its atoms, is missed. Sites at which the potential shows that the glass has had a fall of its own aren't used. Where DFT still finds that the glass's moves at the site or the saddle lower it without the guest, that energy counts from the lower glass. The guest's own damage can hide such a fall, and none is taken out of the total energies of the chain and the other places. Vibrations are the guest's own, harmonic, with the host held, and at the saddle the two highest count. All three can be real there, since the unstable mode also moves the host. A zero-point term is to be added to its energy. D can be off by several orders of magnitude, and by most when cold. It's the chain's mean squared jump times the quantum harmonic rate from the lowest site over the highest saddle, with no tunnelling, no other sites filled and no other saddles. Its mean over the cells is geometric. A partial volume comes from the rise in pressure and the host's rough bulk modulus, and so does the estimated change at a relaxed volume, which isn't included in any value. Neighbours are at most 15% farther than the nearest atom, or 28% once each distance is divided by the sum of the two covalent radii. atoms_near gives the x, y and z from the guest, in Å, of the atoms within 3.4 Å. Charges are Bader's.", "means_over_the_cells": {"solution_energy_eV": {"r²SCAN": -3.13, "PBEsol": -3.26, "RPBE": -2.44}, "activation_energy_of_permeation_eV": {"r²SCAN": 1.82, "PBEsol": 1.6, "RPBE": 2.09}, "activation_energy_of_diffusion_eV": {"r²SCAN": 4.95, "PBEsol": 4.86, "RPBE": 4.53}, "zero-point_terms_eV": {"r²SCAN": {"solution_energy": 0.03, "activation_energy_of_permeation": 0.03, "activation_energy_of_diffusion": 0.0}}, "log10_of_D_in_m²_per_s": {"25 °C": {"r²SCAN": -90.8, "PBEsol": -89.1, "RPBE": -83.6, "spread": 7.2}, "100 °C": {"r²SCAN": -74.0, "PBEsol": -72.6, "RPBE": -68.2, "spread": 5.8}, "400 °C": {"r²SCAN": -44.1, "PBEsol": -43.4, "RPBE": -40.9, "spread": 3.2}}, "log10_of_the_ideal_gas's_pressure_in_bar_that_half_fills_the_lowest_site": {"25 °C": {"r²SCAN": -95.0, "PBEsol": -99.3, "RPBE": -71.7, "spread": 27.6}, "100 °C": {"r²SCAN": -73.9, "PBEsol": -77.3, "RPBE": -55.2, "spread": 22.1}, "400 °C": {"r²SCAN": -36.6, "PBEsol": -38.5, "RPBE": -26.3, "spread": 12.2}}}, "methods_agree_on_the_sign_of": {"solution_energy": true, "activation_energy_of_permeation": true}, "methods'_spread_as_a_%_of_the_activation_energy_of_diffusion": 9, "by_cell": {"cell 1": {"search": "On the potential, 220 starts, 100 shakes of the lower sites and 589 rough paths gave sites at 108 places over 1 Å apart, and 54 saddles. No saddles were found to join 35 of the paths that were refined, which count by their highest points. Of its 231 minima, 17 weren't used, as the glass there had made a move that, on the potential, also lowers it without the guest. In its further search for the lowest site, 1650 starts had the guest in a host atom's place, and that atom in a hole beside it.", "solution_energy_eV": {"r²SCAN": -2.82, "PBEsol": -3.18, "RPBE": -2.29}, "activation_energy_of_permeation_eV": {"r²SCAN": 1.55, "PBEsol": 1.53, "RPBE": 1.88}, "activation_energy_of_diffusion_eV": {"r²SCAN": 4.37, "PBEsol": 4.71, "RPBE": 4.17}, "r²SCAN": {"lowest_site": {"neighbours_Å": "Ti 2.43, Ti 2.46, Ti 2.47, Ti 2.48, Ti 2.52, Ti 2.59", "charge_e": -1.39, "cell's_moment_μB": {"with_the_guest": 0.0, "glass_alone": 0.0}, "wavenumbers_per_cm": "258, 325, 373", "partial_volume_Å³": 13.5, "estimated_change_at_a_relaxed_volume_eV": -0.12, "host's_largest_move_Å": "N 1.60", "without_the_guest": "the glass relaxes to another state, at +0.50 eV on the searches' settings", "atoms_near": "Ti 2.08 1.00 -0.74; Ti -1.41 -1.28 1.54; Ti 1.19 -0.48 2.12; Ti -2.00 -0.32 -1.43; Ti 0.80 -1.87 -1.50; Ti 0.26 2.30 1.17; N -1.57 2.41 0.39; N 2.60 0.68 1.24; N 1.58 -0.19 -2.55; N -0.50 -0.15 3.04; N -3.00 -0.75 0.29; N 1.31 2.80 -0.50; N -0.96 -1.61 -2.51; N 0.58 -2.40 2.13"}, "highest_saddle": {"neighbours_Å": "Ti 2.22, Ti 2.25, Ti 2.32, Ti 2.39, Ti 2.47", "charge_e": -1.21, "cell's_moment_μB": {"with_the_guest": 0.0, "glass_alone": 0.0}, "wavenumbers_per_cm": "251, 345, 511", "partial_volume_Å³": 16.9, "estimated_change_at_a_relaxed_volume_eV": -0.18, "host's_largest_move_Å": "N 1.65", "without_the_guest": "the glass relaxes back", "atoms_near": "Ti -0.23 0.69 -2.10; Ti -0.70 -1.25 1.73; Ti 1.56 0.78 1.54; Ti 1.00 -2.08 -0.63; Ti -2.05 -1.09 -0.82; N 0.05 2.12 1.45; N 2.37 -1.00 0.54; N -0.39 -1.47 -2.18; N -2.62 0.86 -0.67; Ti 2.73 -0.08 -1.22; N 0.09 2.61 -1.47; Ti -1.57 2.64 -0.33; N 0.41 -2.84 1.27; N 1.15 -0.56 2.87; N -2.72 -1.21 1.15; N 1.57 0.53 -2.85"}, "total_energies_over_the_lowest_site's_on_the_searches'_settings_eV": {"an_even_sample_of_the_places": [["3 N, 6 Ti", 1.9], ["5 Ti", 2.57], ["5 Ti", 3.67], ["1 N, 4 Ti", 3.58], ["2 N, 5 Ti", 4.22], ["1 N, 5 Ti", 5.17], ["1 N, 5 Ti", 5.43], ["3 N, 7 Ti", 5.94], ["1 N, 5 Ti", 6.25], ["1 N, 4 Ti", 7.07]], "one_period_of_the_chain": [{"from": "2 N, 6 Ti", "site_eV": 3.22, "jump_Å": 2.6, "through": "5 Ti", "converged_saddle_eV": 4.55}, {"from": "1 N, 5 Ti", "site_eV": 2.4, "jump_Å": 2.7, "through": "5 Ti", "rough_path's_top_eV": 4.67}, {"from": "6 Ti", "site_eV": 2.46, "jump_Å": 0.2, "through": "6 Ti", "top_eV": 2.75}, {"from": "6 Ti", "site_eV": 2.14, "jump_Å": 1.4, "through": "1 N, 4 Ti", "top_eV": 3.89}, {"from": "3 N, 5 Ti", "site_eV": 3.61, "jump_Å": 3.1, "through": "2 N, 5 Ti", "rough_path's_top_eV": 4.57}, {"from": "2 N, 5 Ti", "site_eV": 4.22, "jump_Å": 1.1, "through": "1 N, 4 Ti", "top_eV": 4.35}, {"from": "5 Ti", "site_eV": 3.92, "jump_Å": 2.4, "through": "3 Ti", "top_eV": 4.54}, {"from": "2 N, 5 Ti", "site_eV": 4.31, "jump_Å": 0.5, "through": "2 N, 5 Ti", "top_eV": 4.36}, {"from": "1 N, 6 Ti", "site_eV": 3.31, "jump_Å": 2.1, "through": "1 N, 3 Ti", "top_eV": 4.7}, {"from": "2 N, 6 Ti", "site_eV": 3.39, "jump_Å": 1.4, "through": "2 N, 6 Ti", "top_eV": 3.85}, {"from": "5 Ti", "site_eV": 1.95, "jump_Å": 0.4, "through": "5 Ti", "top_eV": 1.93}, {"from": "6 Ti", "site_eV": 1.37, "jump_Å": 0.7, "through": "6 Ti", "top_eV": 1.87}, {"from": "6 Ti", "site_eV": 1.42, "jump_Å": 0.1, "through": "6 Ti", "top_eV": 1.44}, {"from": "6 Ti", "site_eV": 1.42, "jump_Å": 0.4, "through": "6 Ti", "top_eV": 1.63}, {"from": "6 Ti", "site_eV": 1.56, "jump_Å": 0.2, "through": "3 N, 7 Ti", "top_eV": 4.03}, {"from": "6 Ti", "site_eV": 2.14, "jump_Å": 0.1, "through": "6 Ti", "top_eV": 2.09}, {"from": "6 Ti", "site_eV": 1.71, "jump_Å": 2.9, "through": "5 Ti", "rough_path's_top_eV": 3.48}, {"from": "5 Ti", "site_eV": 2.08, "jump_Å": 0.3, "through": "5 Ti", "top_eV": 2.48}, {"from": "5 Ti", "site_eV": 1.36, "jump_Å": 0.4, "through": "1 N, 6 Ti", "rough_path's_top_eV": 3.03}, {"from": "1 N, 6 Ti", "site_eV": 3.04, "jump_Å": 2.0, "through": "1 N, 4 Ti", "top_eV": 4.41}, {"from": "6 Ti", "site_eV": 3.72, "jump_Å": 1.0, "saddle": "none on the potential"}, {"from": "1 N, 6 Ti", "site_eV": 1.93, "jump_Å": 0.1, "through": "1 N, 6 Ti", "top_eV": 1.9}, {"from": "1 N, 6 Ti", "site_eV": 1.92, "jump_Å": 0.5, "through": "2 N, 6 Ti", "top_eV": 3.47}, {"from": "1 N, 6 Ti", "site_eV": 3.34, "jump_Å": 2.2, "through": "5 Ti", "rough_path's_top_eV": 4.76}, {"from": "5 Ti", "site_eV": 2.04, "jump_Å": 2.8, "through": "3 Ti", "rough_path's_top_eV": 3.65}, {"from": "1 N, 4 Ti", "site_eV": 2.03, "jump_Å": 0.8, "through": "1 N, 5 Ti", "top_eV": 2.64}, {"from": "1 N, 6 Ti", "site_eV": 2.37, "jump_Å": 1.8, "through": "1 N, 5 Ti", "top_eV": 4.46}, {"from": "1 N, 4 Ti", "site_eV": 3.68, "jump_Å": 0.3, "through": "2 N, 4 Ti", "top_eV": 4.42}, {"from": "1 N, 4 Ti", "site_eV": 3.29, "jump_Å": 2.3, "through": "2 N, 5 Ti", "converged_saddle_eV": 4.13}]}}}, "cell 2": {"search": "On the potential, 220 starts, 100 shakes of the lower sites and 688 rough paths gave sites at 109 places over 1 Å apart, and 34 saddles. No saddles were found to join 25 of the paths that were refined, which count by their highest points. In its further search for the lowest site, 1608 starts had the guest in a host atom's place, and that atom in a hole beside it.", "solution_energy_eV": {"r²SCAN": -3.45, "PBEsol": -3.33, "RPBE": -2.58}, "activation_energy_of_permeation_eV": {"r²SCAN": 2.1, "PBEsol": 1.67, "RPBE": 2.3}, "activation_energy_of_diffusion_eV": {"r²SCAN": 5.54, "PBEsol": 5.0, "RPBE": 4.88}, "r²SCAN": {"lowest_site": {"neighbours_Å": "Ti 2.39, Ti 2.50, Ti 2.53, Ti 2.55, Ti 2.62, Ti 2.71", "charge_e": -1.32, "cell's_moment_μB": {"with_the_guest": 0.0, "glass_alone": 0.0}, "wavenumbers_per_cm": "238, 299, 343", "partial_volume_Å³": 8.3, "estimated_change_at_a_relaxed_volume_eV": -0.05, "host's_largest_move_Å": "N 4.78", "without_the_guest": "the glass relaxes to another state, at +0.36 eV on the searches' settings", "atoms_near": "Ti 1.71 0.76 1.48; Ti 1.14 -2.04 0.90; Ti 1.86 0.69 -1.57; Ti 0.01 -1.97 -1.62; Ti 0.10 2.61 0.17; Ti -1.12 0.54 -2.41; N -0.42 2.07 2.10; N -1.89 -1.34 -1.90; N -1.40 2.39 -1.17; N 0.71 -0.60 -2.98; N 2.15 -2.09 -1.05; N 3.17 0.62 0.03; N -0.47 -3.30 -0.12"}, "highest_saddle": {"neighbours_Å": "N 1.66, Ti 2.29, Ti 2.35, Ti 2.47, Ti 2.82", "charge_e": -0.24, "cell's_moment_μB": {"with_the_guest": 0.0, "glass_alone": 0.0}, "wavenumbers_per_cm": "229, 336, 540", "partial_volume_Å³": 16.8, "estimated_change_at_a_relaxed_volume_eV": -0.17, "host's_largest_move_Å": "Ti 0.98", "without_the_guest": "the glass relaxes back", "atoms_near": "N 0.52 1.56 0.23; Ti 0.87 -2.08 0.37; Ti -0.06 1.48 -1.82; Ti -1.29 0.89 1.90; N -1.78 0.32 -2.15; N -0.56 -2.44 -1.28; N -2.71 0.55 0.52; Ti -2.42 -1.19 -0.83; N -0.67 -2.23 1.75; N 2.10 -1.14 1.70; N 0.72 0.92 2.74; N 2.32 -1.78 -1.18; Ti -0.56 -1.24 -2.88; Ti 0.45 -1.08 2.99; Ti 2.56 0.82 1.96; N 0.73 0.22 -3.29"}, "total_energies_over_the_lowest_site's_on_the_searches'_settings_eV": {"an_even_sample_of_the_places": [["2 N, 7 Ti", 2.54], ["4 Ti", 3.05], ["3 N, 6 Ti", 3.59], ["3 N, 7 Ti", 4.09], ["1 N, 6 Ti", 5.08], ["1 N, 7 Ti", 5.33], ["1 N, 3 Ti", 5.5], ["2 N, 5 Ti", 5.53], ["1 N, 5 Ti", 6.28], ["1 N, 5 Ti", 7.43]], "one_period_of_the_chain": [{"from": "1 N, 4 Ti", "site_eV": 4.38, "jump_Å": 1.1, "through": "1 N, 3 Ti", "converged_saddle_eV": 5.54}, {"from": "1 N, 3 Ti", "site_eV": 4.79, "jump_Å": 0.6, "through": "1 N, 3 Ti", "rough_path's_top_eV": 4.77}, {"from": "6 Ti", "site_eV": 0.92, "jump_Å": 0.0, "saddle": "none on the potential"}, {"from": "6 Ti", "site_eV": 1.01, "jump_Å": 0.1, "through": "6 Ti", "top_eV": 0.9}, {"from": "5 Ti", "site_eV": 0.71, "jump_Å": 3.0, "through": "4 Ti", "rough_path's_top_eV": 3.84}, {"from": "1 N, 6 Ti", "site_eV": 2.71, "jump_Å": 0.4, "through": "1 N, 6 Ti", "top_eV": 2.88}, {"from": "2 N, 6 Ti", "site_eV": 2.64, "jump_Å": 0.4, "through": "1 N, 6 Ti", "top_eV": 3.62}, {"from": "1 N, 6 Ti", "site_eV": 1.98, "jump_Å": 0.6, "through": "1 N, 5 Ti", "top_eV": 3.61}, {"from": "1 N, 6 Ti", "site_eV": 2.91, "jump_Å": 1.6, "through": "1 N, 5 Ti", "rough_path's_top_eV": 3.1}, {"from": "2 N, 5 Ti", "site_eV": 3.02, "jump_Å": 0.2, "saddle": "none on the potential"}, {"from": "1 N, 5 Ti", "site_eV": 3.02, "jump_Å": 0.3, "through": "2 N, 5 Ti", "rough_path's_top_eV": 3.84}, {"from": "2 N, 5 Ti", "site_eV": 3.67, "jump_Å": 0.3, "through": "2 N, 5 Ti", "top_eV": 3.7}, {"from": "2 N, 5 Ti", "site_eV": 3.68, "jump_Å": 3.4, "through": "5 Ti", "top_eV": 4.63}, {"from": "2 N, 8 Ti", "site_eV": 2.17, "jump_Å": 0.2, "saddle": "none on the potential"}, {"from": "4 N, 8 Ti", "site_eV": 2.86, "jump_Å": 0.1, "through": "4 N, 8 Ti", "top_eV": 2.84}, {"from": "3 N, 8 Ti", "site_eV": 2.25, "jump_Å": 2.0, "through": "3 Ti", "rough_path's_top_eV": 3.15}, {"from": "1 N, 4 Ti", "site_eV": 3.26, "jump_Å": 1.3, "through": "1 N, 5 Ti", "top_eV": 3.37}, {"from": "7 Ti", "site_eV": 2.57, "jump_Å": 0.3, "through": "7 Ti", "top_eV": 3.15}, {"from": "7 Ti", "site_eV": 3.3, "jump_Å": 0.2, "through": "7 Ti", "rough_path's_top_eV": 3.52}, {"from": "1 N, 7 Ti", "site_eV": 2.73, "jump_Å": 0.9, "through": "1 N, 5 Ti", "rough_path's_top_eV": 4.51}]}}}}, "doubts": ["Some of these results are doubtful; see the notes after them."], "notes_on_the_results": {"doubts": ["In cell 1, at the lowest site one of the host's N atoms has moved 1.6 Å, to another place. The search can miss lower sites of that sort, and the way to this one wasn't calculated.", "In cell 2, at the lowest site one of the host's N atoms has moved 4.8 Å, to another place. The search can miss lower sites of that sort, and the way to this one wasn't calculated.", "In cell 2, DFT didn't join one of the chain's converged saddles to both sites of its hop, so that hop may have a higher one.", "In cell 2, the motion across the highest saddle is chiefly that of the host's atoms, so the guest's own vibrations give a poor prefactor."]}, "run_times": ["r²SCAN relaxation of the glass alone, in VASP, 2 runs (120 atoms): 618 to 642 s each on 16 vCPUs (AMD EPYC, Intel Xeon).", "a map of the guest's sites and hops on the learned potential PET-MAD-S 1.6, 2 runs (121 atoms): 5,750 to 6,040 s each on 32 vCPUs (Intel Xeon).", "r²SCAN single points, relaxations and vibrations at the guest's sites, in VASP, 6 runs (121 atoms): 418 to 3,475 s each on 32 vCPUs (AMD EPYC, Intel Xeon).", "final r²SCAN single point without spin, in VASP, 9 runs (120 to 121 atoms): 1,014 to 3,200 s each on 32 vCPUs (AMD EPYC, Intel Xeon).", "final r²SCAN single point with spin, in VASP, 2 runs (120 atoms): 1,602 to 3,485 s each on 32 vCPUs (AMD EPYC, Intel Xeon).", "r²SCAN single points with and without spin, in VASP, 7 runs (120 to 121 atoms): 539 to 2,153 s each on 16 vCPUs (AMD EPYC, Intel Xeon).", "final PBEsol single point without spin, in VASP, 9 runs (120 to 121 atoms): 376 to 601 s each on 32 vCPUs (AMD EPYC, Intel Xeon).", "final RPBE single point without spin, in VASP, 9 runs (120 to 121 atoms): 398 to 957 s each on 32 vCPUs (AMD EPYC, Intel Xeon).", "r²SCAN relaxation of the glass with its guest taken out, in VASP, 22 runs (120 atoms): 1,010 to 4,486 s each on 16 vCPUs (AMD EPYC, Intel Xeon).", "r²SCAN single points, saddles and vibrations along the guest's chains of hops, in VASP, 2 runs (121 atoms): 22,009 to 24,224 s each on 32 vCPUs (Intel Xeon).", "the guest in the host's atoms' places, on the learned potential PET-MAD-S 1.6, 2 runs (121 atoms): 2,823 to 3,150 s each on 32 vCPUs (Intel Xeon).", "r²SCAN single points of the guest's gas or crystal, in VASP (2 atoms): 491 s on 16 vCPUs (AMD EPYC).", "PBEsol single points of the guest's gas or crystal, in VASP (2 atoms): 411 s on 16 vCPUs (AMD EPYC).", "RPBE single points of the guest's gas or crystal, in VASP (2 atoms): 429 s on 16 vCPUs (AMD EPYC)."]}